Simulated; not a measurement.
{"formula": "Tl5TaSe6", "space_group": "C2/m", "property": "electric field gradients and quadrupole couplings", "method": {"name": "r²SCAN+rVV10", "program": "dft", "known_error": "In our tests on 74 crystals, 83 quadrupole couplings of various elements lay typically 10% from the measured ones, and within 25% four times in five, though small ones can be far off."}, "notes": ["The gradients are for atoms at rest. Vzz is the tensor's principal value of largest size. A coupling is the size of eQVzz/h, for the isotope's tabulated quadrupole moment Q (Stone, IAEA, INDC(NDS)-0833, 2021). A site's number counts its element's sites in the structure's order.", "Spin–orbit coupling is left out, which can move the gradients at and beside Tl and Ta. In our tests it moved some heavy elements' by next to nothing, and Bi's in Bi₂Se₃ by over half.", "We haven't compared a gradient at Tl1, Tl2 and Tl3 with measurement, so the known error doesn't cover it."], "structure": {"cell": {"a": 7.304, "b": 12.465, "c": 7.588, "beta": 107.53}, "sites": [["Tl", "2a", 0, 0, 0], ["Tl", "4g", 0, 0.3235, 0], ["Tl", "4h", 0, 0.1632, 0.5], ["Ta", "2d", 0, 0.5, 0.5], ["Se", "4i", 0.2837, 0, 0.7186], ["Se", "8j", 0.213, 0.3542, 0.7018]], "relaxed_in": "r²SCAN+rVV10", "starting_structure": "a calculated one from the Alexandria database"}, "values": {"sites": {"Tl1": {"Vzz_1e21_V_per_m2": 16.6, "asymmetry": 0.72}, "Tl2": {"Vzz_1e21_V_per_m2": -8.61, "asymmetry": 0.32}, "Tl3": {"Vzz_1e21_V_per_m2": -5.06, "asymmetry": 0.15}, "Ta": {"Vzz_1e21_V_per_m2": 5.61, "asymmetry": 0.4, "Vzz_axis": "towards a neighbouring Se", "isotope": "181Ta", "quadrupole_coupling_size_MHz": 430, "highest_NQR_line_MHz": 90.6}, "Se1": {"Vzz_1e21_V_per_m2": -5.83, "asymmetry": 0.79}, "Se2": {"Vzz_1e21_V_per_m2": -7.04, "asymmetry": 0.57}}}, "ground_state": {"method": "r²SCAN+rVV10", "program": "dft", "energy_above_hull_meV_per_atom": 34, "magnetic_order": "none"}, "notes_on_the_results": {"notes": ["By Löwdin's projections, Ta's d orbitals hold 3.64 electrons, and dxy + dx²−y² − (dxz + dyz)/2 − dz² is +0.03, with z along the axis of Vzz. These counts move charge from anions to cations, so they compare only between sites with like neighbours, and to about 0.03 electron. A positive imbalance makes Vzz more positive, but uneven p orbitals, which aren't counted, often outweigh it.", "At Tl1, Tl2, Tl3, Se1 and Se2, a coarser mesh of k-points may change the gradient by up to a quarter, or by 0.04 × 10²¹ V/m² where it is small."]}, "run_times": {"this_property": ["r²SCAN+rVV10 single point with electric field gradients, 2 runs (12 atoms): 26 s (256 k-points) and 39 s (648 k-points) on 16 vCPUs (Intel Xeon).", "r²SCAN+rVV10 single point (12 atoms, 256 k-points): 27 s on 16 vCPUs (Intel Xeon).", "Together these used 25 vCPU-minutes."]}}